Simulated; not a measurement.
{"material": "amorphous GaScO₃ on monolayer WSe₂", "family": "amorphous insulators on monolayer channels", "design": {"channel": "WSe2", "host": "Ga", "guest": "Sc", "share": 0.5, "nitrogen": 0}, "what": "one cell of amorphous GaScO₃", "formula": "Ga23Sc23O69", "method": "Quenched from the melt with the learned potential PET-MAD, which also gave the vibrations, and relaxed with its cell in r²SCAN (our DFT code). The gap with vibrations is from one snapshot, so its difference from the gap at rest is noisy. A gap is at Γ. It passes over one filled level for every 20 anions, and up to as many empty ones that are spread over fewer than ten atoms. The optical permittivity is from r²SCAN in VASP.", "check_against_measurements": {"summary": "This method failed its check, against 20 barriers for holes by photoemission on MoS₂ and WS₂ of one or more layers. A change of insulator was 1.31 eV off (root mean square), where 0.5 was allowed and predicting no change gives 1.28. The values were 1.0 eV off, and the worst, one each of TiO₂ and ZnO, 2.5 eV. Three changes of channel on silica were 0.95 eV off, against 0.57. Six conduction edges by internal photoemission were from 0.4 eV too low to 1.4 eV too high. These figures are from before hydrogen was tethered to the anions in the melt. The channel's gap, which the barrier for electrons subtracts, is unchecked, as are the density, the permittivity and the bonds.", "properties": {}}, "caveats": ["By our own rule, a cell is partly crystallised if its cations' strongest Bragg peak is over half a perfect crystal's. Glassy ones have 0.15 to 0.4 of it, and some lie between.", "The hybrid's gaps of these glasses can miss those of real films by about 2 eV either way. Silica's is 9.9 eV against a measured 8.9 (Afanas'ev and Stesmans, 2000)."], "quench_ps": 14.1, "partly_crystallised": false, "density_g_cm3": 4.203, "optical_permittivity_zz": 3.67, "gap_ev": {"r2scan": 3.694, "hse06": 4.792, "dielectric_dependent_pbe0": 5.752, "dielectric_dependent_pbe0_with_vibrations": 5.282}, "cations": {"Ga": {"anions_around": 4.174, "median_bond_angstrom": 1.858}, "Sc": {"anions_around": 5.826, "median_bond_angstrom": 2.121}}, "largest_force_left_ev_angstrom": 0.046, "structure_from_learned_potential": {"lattice_angstrom": [[11.399, 0.0, 0.0], [0.0, 11.399, 0.0], [0.0, 0.0, 11.399]], "sites_fractional": [["O", 0.4871, 0.6244, 0.814], ["O", 0.9954, 0.434, 0.3319], ["O", 0.4773, 0.8923, 0.903], ["O", 0.9139, 0.6786, 0.2102], ["Ga", 0.5596, 0.7663, 0.8465], ["O", 0.2786, 0.4359, 0.2754], ["O", 0.757, 0.9857, 0.5964], ["Ga", 0.0693, 0.2887, 0.846], ["Sc", 0.2678, 0.3241, 0.6427], ["Ga", 0.1293, 0.3982, 0.2435], ["O", 0.8871, 0.0823, 0.2708], ["Ga", 0.8294, 0.4855, 0.8857], ["Sc", 0.8601, 0.052, 0.4478], ["O", 0.9856, 0.0074, 0.5929], ["Ga", 0.4971, 0.7473, 0.5878], ["O", 0.2811, 0.4747, 0.5219], ["Ga", 0.9964, 0.4803, 0.6545], ["Sc", 0.709, 0.0463, 0.1895], ["Ga", 0.7597, 0.0935, 0.7241], ["Ga", 0.7666, 0.3255, 0.5651], ["O", 0.1129, 0.5941, 0.6505], ["O", 0.0454, 0.0371, 0.0923], ["O", 0.7858, 0.8783, 0.1788], ["O", 0.9107, 0.8751, 0.3965], ["Sc", 0.2208, 0.6382, 0.5062], ["Sc", 0.9357, 0.029, 0.9537], ["O", 0.09, 0.5217, 0.1423], ["O", 0.7834, 0.2318, 0.4263], ["O", 0.4111, 0.3717, 0.727], ["O", 0.6295, 0.1264, 0.8083], ["O", 0.5168, 0.067, 0.5797], ["Ga", 0.0435, 0.6805, 0.773], ["O", 0.1153, 0.8284, 0.7836], ["Sc", 0.6273, 0.5663, 0.3987], ["Sc", 0.6427, 0.3125, 0.3365], ["O", 0.9468, 0.8474, 0.9907], ["Sc", 0.4841, 0.0107, 0.7655], ["Sc", 0.2749, 0.8745, 0.2788], ["O", 0.7654, 0.4683, 0.3042], ["O", 0.228, 0.2655, 0.826], ["O", 0.8824, 0.4456, 0.5491], ["O", 0.7777, 0.6593, 0.4422], ["O", 0.9068, 0.3236, 0.1477], ["O", 0.6515, 0.7459, 0.9837], ["Ga", 0.2333, 0.8429, 0.6717], ["Sc", 0.2238, 0.0792, 0.8154], ["O", 0.3352, 0.7344, 0.6075], ["O", 0.8001, 0.0948, 0.034], ["O", 0.1428, 0.8443, 0.5304], ["O", 0.0658, 0.3371, 0.6817], ["Sc", 0.8202, 0.744, 0.0606], ["Sc", 0.1501, 0.0271, 0.4851], ["Sc", 0.5328, 0.7333, 0.1221], ["Sc", 0.1239, 0.8247, 0.9826], ["O", 0.1255, 0.8123, 0.165], ["Sc", 0.7368, 0.8036, 0.3436], ["O", 0.3921, 0.1173, 0.8842], ["O", 0.1804, 0.1432, 0.6305], ["O", 0.1119, 0.2417, 0.241], ["O", 0.6857, 0.5252, 0.8207], ["Ga", 0.9921, 0.7815, 0.5008], ["Ga", 0.0163, 0.1783, 0.6237], ["O", 0.3866, 0.8293, 0.1455], ["Ga", 0.6168, 0.9636, 0.5109], ["O", 0.6649, 0.3344, 0.6923], ["O", 0.5033, 0.5674, 0.0732], ["O", 0.1194, 0.6523, 0.9233], ["O", 0.5429, 0.0305, 0.1243], ["O", 0.7905, 0.3228, 0.9184], ["O", 0.6971, 0.9893, 0.3696], ["O", 0.4125, 0.2743, 0.0999], ["O", 0.8267, 0.5652, 0.0244], ["O", 0.8554, 0.2079, 0.6592], ["Ga", 0.1433, 0.5064, 0.9852], ["Ga", 0.8959, 0.9084, 0.6826], ["Ga", 0.4171, 0.1192, 0.4616], ["Sc", 0.8877, 0.4971, 0.1723], ["O", 0.3112, 0.0604, 0.1761], ["O", 0.6234, 0.6946, 0.2602], ["Ga", 0.6503, 0.2855, 0.8417], ["Sc", 0.937, 0.2523, 0.3128], ["O", 0.3183, 0.9711, 0.7098], ["Ga", 0.1561, 0.0987, 0.1906], ["O", 0.2427, 0.7101, 0.343], ["Ga", 0.3694, 0.4006, 0.4079], ["O", 0.9294, 0.557, 0.7808], ["O", 0.2893, 0.4421, 0.0005], ["O", 0.5071, 0.1808, 0.3391], ["Ga", 0.4562, 0.15, 0.1889], ["Sc", 0.3899, 0.9725, 0.0269], ["O", 0.5428, 0.3688, 0.9271], ["Ga", 0.8868, 0.5407, 0.4153], ["O", 0.2266, 0.96, 0.9511], ["O", 0.6381, 0.4079, 0.4937], ["Sc", 0.5532, 0.4738, 0.6779], ["O", 0.5327, 0.5963, 0.5513], ["O", 0.5661, 0.8427, 0.7017], ["O", 0.0351, 0.1323, 0.8411], ["O", 0.0254, 0.4073, 0.935], ["Sc", 0.4019, 0.4395, 0.1449], ["O", 0.1202, 0.9871, 0.3112], ["O", 0.9269, 0.7587, 0.6493], ["O", 0.8383, 0.9788, 0.8105], ["Ga", 0.7924, 0.2523, 0.066], ["Sc", 0.9698, 0.9274, 0.2168], ["Ga", 0.5634, 0.5344, 0.9273], ["O", 0.573, 0.8189, 0.4619], ["O", 0.3181, 0.9987, 0.4233], ["O", 0.0141, 0.1699, 0.4565], ["Sc", 0.09, 0.667, 0.2522], ["O", 0.5, 0.4396, 0.3146], ["O", 0.0303, 0.641, 0.4291], ["O", 0.3458, 0.2615, 0.4912], ["O", 0.6786, 0.2347, 0.1808], ["Sc", 0.3777, 0.3011, 0.912]]}, "structure_after_r2scan": {"lattice_angstrom": [[11.372, -0.176, 0.02], [-0.176, 11.392, 0.154], [0.02, 0.154, 11.414]], "sites_fractional": [["O", 0.4794, 0.6341, 0.8184], ["O", 0.9977, 0.4386, 0.3286], ["O", 0.4759, 0.8951, 0.9045], ["O", 0.915, 0.6748, 0.2098], ["Ga", 0.5587, 0.7727, 0.8502], ["O", 0.2812, 0.4397, 0.2722], ["O", 0.756, 0.9834, 0.6], ["Ga", 0.0716, 0.2876, 0.8437], ["Sc", 0.2681, 0.3232, 0.6399], ["Ga", 0.1305, 0.4023, 0.2401], ["O", 0.8868, 0.0842, 0.2725], ["Ga", 0.8185, 0.4918, 0.8828], ["Sc", 0.8598, 0.0509, 0.45], ["O", 0.9856, 0.0058, 0.5952], ["Ga", 0.4969, 0.7398, 0.5948], ["O", 0.2775, 0.4737, 0.5181], ["Ga", 0.9962, 0.4783, 0.6533], ["Sc", 0.7103, 0.0459, 0.1914], ["Ga", 0.7611, 0.0886, 0.7273], ["Ga", 0.7684, 0.322, 0.5645], ["O", 0.1125, 0.5959, 0.6512], ["O", 0.0442, 0.0439, 0.0936], ["O", 0.7871, 0.879, 0.1839], ["O", 0.9076, 0.8753, 0.4003], ["Sc", 0.2203, 0.6389, 0.5073], ["Sc", 0.9361, 0.0282, 0.9547], ["O", 0.0949, 0.5267, 0.1381], ["O", 0.7846, 0.2326, 0.4262], ["O", 0.4139, 0.3695, 0.7237], ["O", 0.6317, 0.1232, 0.8103], ["O", 0.5195, 0.0679, 0.5793], ["Ga", 0.0432, 0.6785, 0.7727], ["O", 0.1145, 0.8288, 0.7828], ["Sc", 0.6241, 0.5636, 0.3968], ["Sc", 0.6454, 0.3122, 0.3349], ["O", 0.9478, 0.8476, 0.9945], ["Sc", 0.4825, 0.0118, 0.7638], ["Sc", 0.2728, 0.8778, 0.2767], ["O", 0.7659, 0.469, 0.3019], ["O", 0.2292, 0.2635, 0.8239], ["O", 0.8833, 0.4453, 0.5467], ["O", 0.7751, 0.6564, 0.4405], ["O", 0.9108, 0.326, 0.1482], ["O", 0.652, 0.7546, 0.9864], ["Ga", 0.2336, 0.8415, 0.6702], ["Sc", 0.2227, 0.0773, 0.8127], ["O", 0.3338, 0.7343, 0.6087], ["O", 0.8024, 0.0967, 0.0338], ["O", 0.1418, 0.8446, 0.5306], ["O", 0.067, 0.3369, 0.6794], ["Sc", 0.8172, 0.7455, 0.0653], ["Sc", 0.15, 0.0279, 0.4851], ["Sc", 0.529, 0.7343, 0.1212], ["Sc", 0.1232, 0.8202, 0.9834], ["O", 0.1245, 0.8161, 0.1677], ["Sc", 0.731, 0.8053, 0.3493], ["O", 0.3921, 0.1174, 0.8809], ["O", 0.1811, 0.1446, 0.6288], ["O", 0.1154, 0.2449, 0.242], ["O", 0.6795, 0.5337, 0.8144], ["Ga", 0.9894, 0.7803, 0.5034], ["Ga", 0.0172, 0.176, 0.6245], ["O", 0.3837, 0.8294, 0.1444], ["Ga", 0.6149, 0.9604, 0.5162], ["O", 0.6737, 0.3348, 0.6959], ["O", 0.5067, 0.5667, 0.0706], ["O", 0.1204, 0.6506, 0.9215], ["O", 0.5426, 0.031, 0.1258], ["O", 0.7883, 0.3281, 0.9205], ["O", 0.6959, 0.99, 0.3728], ["O", 0.4136, 0.2709, 0.0986], ["O", 0.8255, 0.5687, 0.0208], ["O", 0.8567, 0.2046, 0.6579], ["Ga", 0.1488, 0.5045, 0.9829], ["Ga", 0.8933, 0.9047, 0.6855], ["Ga", 0.4187, 0.1212, 0.4634], ["Sc", 0.8889, 0.498, 0.1678], ["O", 0.3097, 0.0585, 0.1753], ["O", 0.6185, 0.6967, 0.2612], ["Ga", 0.6506, 0.2809, 0.8443], ["Sc", 0.9395, 0.253, 0.314], ["O", 0.3169, 0.9721, 0.7085], ["Ga", 0.157, 0.1035, 0.1907], ["O", 0.2416, 0.7125, 0.3444], ["Ga", 0.368, 0.4035, 0.4062], ["O", 0.9306, 0.5497, 0.7807], ["O", 0.2938, 0.4403, 0.9989], ["O", 0.509, 0.1795, 0.3377], ["Ga", 0.4576, 0.1475, 0.1896], ["Sc", 0.389, 0.9749, 0.0255], ["O", 0.5437, 0.368, 0.9226], ["Ga", 0.885, 0.5419, 0.4109], ["O", 0.2237, 0.96, 0.952], ["O", 0.638, 0.4036, 0.4948], ["Sc", 0.5592, 0.4646, 0.6705], ["O", 0.5297, 0.592, 0.5494], ["O", 0.563, 0.8459, 0.7013], ["O", 0.0337, 0.1302, 0.8354], ["O", 0.0345, 0.3998, 0.9378], ["Sc", 0.4053, 0.4355, 0.1431], ["O", 0.1184, 0.9904, 0.3129], ["O", 0.9238, 0.756, 0.6526], ["O", 0.8372, 0.973, 0.8134], ["Ga", 0.7979, 0.2527, 0.0663], ["Sc", 0.9691, 0.9303, 0.2201], ["Ga", 0.5554, 0.535, 0.9208], ["O", 0.5733, 0.8154, 0.4673], ["O", 0.3169, 0.0015, 0.4247], ["O", 0.015, 0.1706, 0.4569], ["Sc", 0.0903, 0.6659, 0.254], ["O", 0.5023, 0.4378, 0.313], ["O", 0.0271, 0.6433, 0.4306], ["O", 0.3504, 0.2627, 0.4915], ["O", 0.6836, 0.2336, 0.1825], ["Sc", 0.3772, 0.2991, 0.9109]]}, "run_times": ["r²SCAN and HSE06 on the channel in our DFT code, 2 runs (3 to 12 atoms): 24 to 45 s each on 16 vCPUs (AMD EPYC, Intel Xeon).", "melt, quench and vibrations of the glass with PET-MAD, 6 runs (115 atoms): 1,742 to 2,979 s each on 4 vCPUs (AMD EPYC, Intel Xeon).", "r²SCAN relaxation of the glass in our DFT code, 6 runs (115 atoms): 110 to 466 s each on 16 vCPUs (AMD EPYC, Intel Xeon).", "levels of the glass in our DFT code, once with HSE06 and twice with dielectric-dependent PBE0, 6 runs (115 atoms): 327 to 579 s each on 16 vCPUs (AMD EPYC).", "melt and quench of the film with PET-MAD, 16 runs (147 atoms): 1,223 to 2,974 s each on 4 vCPUs (AMD EPYC, Intel Xeon).", "relaxation of the sheet on the film with PET-MAD and D3, 16 runs (183 atoms): 375 to 988 s each on 4 vCPUs (AMD EPYC, Intel Xeon).", "r²SCAN+rVV10 relaxation of the stack in our DFT code, 16 runs (183 atoms): 73 to 356 s each on 16 vCPUs (AMD EPYC, Intel Xeon)."]}